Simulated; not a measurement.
{"series": "Knocking Cl, kicked with any ligands of its own, off Si₀.₅Ge₀.₅(100)-(2×1), with one H on each dimer atom, along the normal, after a modification (4 in the cell, or 3.3 per nm²)", "what_changes": "the modifier, and with it the site", "about": "These values are gathered from the members' own records, and the series may have further members that aren't given here. A pair of members is compared in the methods that have both. The methods disagree on it if two put it in opposite orders, each by more than any stated margin, and it's otherwise too close to tell if one is within that margin. Signs are counted likewise. A percentage is null where the mean size is within the margin. Agreement between methods doesn't show that they're right.", "quantities": [{"quantity": "the least kick that takes it off, in eV", "methods_and_checks": ["Molecular dynamics in r²SCAN in VASP, on few k-points, with each threshold found to within 3%. Where surfaces are compared, each has one site, chosen for its few bonds to the host, and beside a foreign atom if any is. It needn't be the easiest site. A group's atoms all get the same velocity, and the threshold for a recoil of just one of them could be quite different. A sample was searched again in other functionals. Three thresholds in r²SCAN were checked against electron-beam damage. A threshold's largest part is the energy to free an atom, which was checked by 24 elements' cohesive energies, without zero-point or spin–orbit terms. In r²SCAN those are a mean of 0.36 eV (6%) off, and the differences between elements 0.51 eV (25%), of which 94% have the right sign. The three thresholds meet the marks that were set beforehand, and those differences miss theirs, of 20%. Neither check has a surface of this sort, so it's unchecked."], "members": [{"member": "H replaced by Cl: Cl from atom 78, with 1 bond to Si", "r²SCAN": 4.98}, {"member": "added HCl: Cl from atom 70, with 1 bond to Si", "note": "Cl₃Si leaves.", "r²SCAN": 4.19}]}, {"quantity": "the frozen removal energy, in eV", "methods_and_checks": ["In VASP, on few k-points. The energy to take the kicked atoms far away with every atom frozen, theirs and the slab's, as single points on the r²SCAN structure. The slab and the free atoms are each neutral, and each the lowest that a few starting spins led to. The other methods start from r²SCAN's electronic states, and only rVV10 has long-range dispersion. Nothing relaxes, so it's more than a desorption energy. It can't be measured."], "members": [{"member": "H replaced by Cl: Cl from atom 78, with 1 bond to Si", "r²SCAN": 4.15, "r²SCAN+rVV10": 4.25, "PBEsol": 4.42, "RPBE": 3.92, "HSE06": 4.16}, {"member": "added HCl: Cl from atom 70, with 1 bond to Si", "r²SCAN": 4.44, "r²SCAN+rVV10": 4.52, "PBEsol": 4.69, "RPBE": 4.17, "HSE06": 4.44}], "agreement": {"margin": 0.1, "all methods": {"on_each_member's_sign": {"agree": 2, "disagree": 0}, "on_each_pair's_order": {"agree": 1, "disagree": 0}}, "r²SCAN+rVV10 against r²SCAN": {"on_each_member's_sign": {"agree": 2, "disagree": 0}, "on_each_pair's_order": {"agree": 1, "disagree": 0}, "mean_difference": 0.09, "mean_absolute_difference_as_percent_of_the_mean_size": 2.1, "mean_absolute_difference_in_changes_between_members_as_percent_of_their_mean_size": 6.9}, "PBEsol against r²SCAN": {"on_each_member's_sign": {"agree": 2, "disagree": 0}, "on_each_pair's_order": {"agree": 1, "disagree": 0}, "mean_difference": 0.26, "mean_absolute_difference_as_percent_of_the_mean_size": 6.1, "mean_absolute_difference_in_changes_between_members_as_percent_of_their_mean_size": 6.9}, "RPBE against r²SCAN": {"on_each_member's_sign": {"agree": 2, "disagree": 0}, "on_each_pair's_order": {"agree": 1, "disagree": 0}, "mean_difference": -0.25, "mean_absolute_difference_as_percent_of_the_mean_size": 5.8, "mean_absolute_difference_in_changes_between_members_as_percent_of_their_mean_size": 13.8}, "HSE06 against r²SCAN": {"on_each_member's_sign": {"agree": 2, "disagree": 0}, "on_each_pair's_order": {"agree": 1, "disagree": 0}, "mean_difference": 0.005, "mean_absolute_difference_as_percent_of_the_mean_size": 0.1, "mean_absolute_difference_in_changes_between_members_as_percent_of_their_mean_size": 3.4}}}]}